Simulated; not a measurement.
{"series": "AlH3F*, on the clean faces of conductors", "what_changes": "the face", "about": "These values are gathered from the members' own records, and the series may have further members that aren't given here. A pair of members is compared in the methods that have both. The methods disagree on it if two put it in opposite orders, each by more than any stated margin, and it's otherwise too close to tell if one is within that margin. Signs are counted likewise. A percentage is null where the mean size is within the margin. Agreement between methods doesn't show that they're right.", "quantities": [{"quantity": "the energy of Al(solid) + HF(g) + H2(g) → AlH3F*, in eV", "methods_and_checks": ["Plane-wave PAW DFT. rev-vdW-DF2 made the structures and vibrations, from starts that learned potentials proposed, and r²SCAN+rVV10, optB88-vdW and RPBE are single points on those structures. optB88-vdW is close kin to rev-vdW-DF2, so their agreement shows little, and RPBE has no dispersion, so it binds large fragments too weakly. A star marks what is adsorbed. Each fragment is alone in its cell on a clean face, where a film that grows is crowded and rough. Energies are electronic, with no zero-point energy unless they say so. Against 9 binding energies of H, O and small molecules on Ru, Rh and Ir, derived from measurements, the mean absolute error was 0.33 eV (29% of the mean size) in rev-vdW-DF2, 0.49 (43%) in r²SCAN+rVV10, 0.33 (29%) in optB88-vdW and 0.29 (25%) in RPBE. In rev-vdW-DF2, all of them were too strong. RPBE's error is mostly that of NH₃ and two alkanes, which it binds too weakly or not at all. In rev-vdW-DF2, 7 differences between them of over 0.2 eV (0.61 on average) were 25% off, and 100% had the right sign. So rev-vdW-DF2 missed our pass mark (0.2 eV and 25%, with differences under 50% off and 85% right in sign). Trends between faces are barely tested. No measured case had a halogen, a precursor or a large ligand, or was on Mo or a compound. In all 26 whole reactions that were checked against tabulated enthalpies (of metal halides, carbonyls and RuO₄), all four methods put the way from the gaseous precursor to the film too far uphill, by a mean 1.6 to 1.9 eV a molecule (47% to 57% of the mean size). Their spread doesn't show this error, and how it's shared among the steps is unknown."], "members": [{"member": "Al₃Ta(110)", "note": "In DFT 1 of its 5 starts didn't stay whole, and the lowest of those became AlH2F* + H*, so this minimum may be a high and short-lived one, whose energy is no guide to how strongly the face binds it.", "rev-vdW-DF2": -2.48, "r²SCAN+rVV10": -2.7, "optB88-vdW": -2.67, "RPBE": -1.89}, {"member": "Al₃Ti(110)", "note": "In DFT 2 of its 5 starts didn't stay whole, and the lowest of those became AlH2F* + H*, so this minimum may be a high and short-lived one, whose energy is no guide to how strongly the face binds it.", "rev-vdW-DF2": -2.32, "r²SCAN+rVV10": -2.52, "optB88-vdW": -2.51, "RPBE": -1.66}, {"member": "D0₂₃-ZrAl₃(110)", "rev-vdW-DF2": -2.49, "r²SCAN+rVV10": -2.65, "optB88-vdW": -2.69, "RPBE": -1.86}, {"member": "Ir(111)", "rev-vdW-DF2": -5.02, "r²SCAN+rVV10": -5.74, "optB88-vdW": -5.04, "RPBE": -4.28}, {"member": "IrAl(110)", "rev-vdW-DF2": -4.16, "r²SCAN+rVV10": -4.68, "optB88-vdW": -4.26, "RPBE": -3.47}, {"member": "Rh(111)", "rev-vdW-DF2": -4.46, "r²SCAN+rVV10": -5.04, "optB88-vdW": -4.51, "RPBE": -3.69}, {"member": "RhAl(110)", "rev-vdW-DF2": -3.69, "r²SCAN+rVV10": -4.12, "optB88-vdW": -3.8, "RPBE": -2.96}, {"member": "Ru(0001)", "rev-vdW-DF2": -4.57, "r²SCAN+rVV10": -5.12, "optB88-vdW": -4.61, "RPBE": -3.84}, {"member": "RuAl(100)", "rev-vdW-DF2": -3.62, "r²SCAN+rVV10": -3.89, "optB88-vdW": -3.84, "RPBE": -3.01}, {"member": "RuAl(110)", "rev-vdW-DF2": -3.91, "r²SCAN+rVV10": -4.28, "optB88-vdW": -4.03, "RPBE": -3.16}, {"member": "W(110)", "rev-vdW-DF2": -4.26, "r²SCAN+rVV10": -4.74, "optB88-vdW": -4.36, "RPBE": -3.69}], "agreement": {"margin": 0.05, "all methods but RPBE": {"on_each_member's_sign": {"agree": 11, "disagree": 0}, "on_each_pair's_order": {"agree": 53, "disagree": 0, "too_close_to_tell": 2}}, "all methods": {"on_each_member's_sign": {"agree": 11, "disagree": 0}, "on_each_pair's_order": {"agree": 52, "disagree": 0, "too_close_to_tell": 3}}, "r²SCAN+rVV10 against rev-vdW-DF2": {"on_each_member's_sign": {"agree": 11, "disagree": 0}, "on_each_pair's_order": {"agree": 54, "disagree": 0, "too_close_to_tell": 1}, "mean_difference": -0.409, "mean_absolute_difference_as_percent_of_the_mean_size": 11.0, "mean_absolute_difference_in_changes_between_members_as_percent_of_their_mean_size": 20.1}, "optB88-vdW against rev-vdW-DF2": {"on_each_member's_sign": {"agree": 11, "disagree": 0}, "on_each_pair's_order": {"agree": 53, "disagree": 0, "too_close_to_tell": 2}, "mean_difference": -0.122, "mean_absolute_difference_as_percent_of_the_mean_size": 3.3, "mean_absolute_difference_in_changes_between_members_as_percent_of_their_mean_size": 7.7}, "RPBE against rev-vdW-DF2": {"on_each_member's_sign": {"agree": 11, "disagree": 0}, "on_each_pair's_order": {"agree": 52, "disagree": 0, "too_close_to_tell": 3}, "mean_difference": 0.679, "mean_absolute_difference_as_percent_of_the_mean_size": 18.2, "mean_absolute_difference_in_changes_between_members_as_percent_of_their_mean_size": 7.8}}}]}